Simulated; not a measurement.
{"formula": "NaCeTiO4", "space_group": "P4/nmm", "property": "Bader charges", "method": {"name": "r²SCAN+U (U = 1 eV on Ce and 1.4 eV on Ti), with Bader's analysis of the density", "program": "our DFT code", "known_error": "In our tests on over 100 crystals, our DFT code's and VASP's mean charges of an element differed by 0.01 e in the median, and by about 0.3 e at most, in perchlorates, where our DFT code's match a calculation with all the electrons."}, "notes": ["Sites are numbered by element in the order of the structure's list, and are given only where an element's atoms differ by 0.05 e or more.", "A Bader charge is not an oxidation state: in a salt it's usually smaller, and in an alloy it also counts how the atoms share the space.", "Our own script averages the atoms' charges, and gives any maximum of the density on a bond between two like atoms of a non-metal or metalloid to those atoms.", "The remaining notes are on the crystal's structure and ground state.", "In our tests on UO₂, CeO₂ and CeF₃, the gap in r²SCAN+U was about 1 to 3 eV too narrow (against the measured gaps in Chen and Kaltsoyannis, J. Phys. Chem. C 126, 11426, 2022; Lukens et al., Chemical Science, 2023; and Itoh et al., Journal of Luminescence, 2009).", "r²SCAN+U can choose the wrong magnetic order, or give one to a crystal that really has none."], "caution": "The crystal's structure or ground state is in some doubt; see the notes after the results.", "structure": {"origin_choice": 2, "cell": {"a": 3.74, "c": 13.113}, "sites": [["Na", "2c", 0.25, 0.25, 0.0819], ["Ce", "2c", 0.25, 0.25, 0.3913], ["Ti", "2c", 0.25, 0.25, 0.7747], ["O", "2c", 0.25, 0.25, 0.5697], ["O", "2c", 0.25, 0.25, 0.9079], ["O", "4f", 0.75, 0.25, 0.2625]], "relaxed_in": "r²SCAN+U (U = 1 eV on Ce and 1.4 eV on Ti)", "starting_structure": "a calculated one, made by putting other elements into a structure from the Materials Project or the Crystallography Open Database and relaxing it with the learned potential PET-OMat"}, "values": {"mean_charges_e": {"Na": 0.89, "Ce": 2.11, "Ti": 2.31, "O": -1.33}, "charges_of_unlike_sites_e": {"O1": -1.4, "O2": -1.27, "O3": -1.32}, "mean_basin_volumes_Å3": {"Na": 9.1, "Ce": 16.9, "Ti": 7.1, "O": 14.7}}, "ground_state": {"method": "r²SCAN+U", "program": "our DFT code", "energy_above_hull_meV_per_atom": 15, "magnetic_order": "ferromagnetic", "kind_of_order_is_decided_in_this_method": false}, "notes_on_the_results": {"notes": ["The remaining notes are on the crystal's structure and ground state.", "The magnetic order is undecided, since the lowest states are too close to rank with confidence.", "The gap depends on the order: in r²SCAN+U and on the same k-points, another state, with opposed spins and no net moment, has a gap that is 0.06 eV wider.", "An order of the f orbitals strains the crystal by up to 0.3%, which is averaged out in the structure that is given."]}, "run_times": {"this_property": ["Our DFT code, r²SCAN+U single point with Bader charges (14 atoms, 196 k-points, spin-polarised): 46 s on 16 vCPUs (Intel Xeon)."]}}